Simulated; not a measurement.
{"material": "amorphous Sn₄₄In₂₃Zn₂₂Ga₁₁ oxide", "family": "amorphous oxide semiconductors", "design": {"base": "Sn", "second": "Ga", "second_percent": 11, "third": "Zn", "third_percent": 22, "fourth": "In", "fourth_percent": 23}, "nominal_atomic_percent": {"Ga": 4.21, "In": 8.81, "O": 61.69, "Sn": 16.86, "Zn": 8.43}, "method": "One cell of this glass, which learned potentials quenched from the melt and DFT then relaxed. One cell's values scatter about the glass's. Springs kept the hot anions from pairing. So fast a quench leaves more disorder than a real glass has, and the composition may really crystallise or unmix. VASP then calculated the cells in r²SCAN+rVV10 at one k-point, without spin. A cell counts as relaxed if no force is over 0.15 eV/Å. A learned potential proposes how the ions follow a strain or a field, and directions in which it slides are pinned. That can leave one cell's modulus a fifth too high. The moduli are Voigt's averages, an upper bound. Neighbours are counted within 1.32 times the cation's usual distance to its three nearest anions, and their means are over the cations. The mean bond length averages each kind of bond's median. The formation energy is from the elements' crystals and molecules, whose runs had their own cutoff and k-meshes, with no correction. The electrons' responses are plain r²SCAN's. ε∞ is from our DFT code, by perturbation theory on a 3×3×3 mesh, with the cells as VASP had relaxed them. The ions' part of κ is VASP's, with Born charges from a finite field at one k-point. The spectrum is VASP's, of independent electrons on a 3×3×3 mesh, with the empty bands raised by HSE06's shift. Tauc's line is fitted where α is 30,000 to 200,000 per cm, and no gap is given where it ends well below the cells' lowest transitions. The index is at 633 nm, from our DFT code's ε∞, with that spectrum's dispersion.", "check_against_measurements": {"summary": "Against measurements on dense films and bulk glasses of oxides and oxynitrides, this method's mean error, and its root-mean-square error in a change, were: density 1% low and 5% (45 cases); Young's modulus 18% low and 21% (29 cases); index 1% high and 3% (34 cases); dielectric constant κ 3% low and 37% (76 cases); Tauc gap 13% low and 23% (31 cases, and 1 with no value). Over amorphous materials of all sorts, they were 1% high and 2% for 50 bond lengths, and 1% high and 13% for 53 coordination numbers. No formation energy or thermal conductivity was compared. Those cases had ε∞ from VASP's finite field at one k-point, so the index and κ with our DFT code's ε∞ haven't been compared with measurements.", "properties": {"density": {"bar": "met", "least_change_taken_as_resolved": "12%"}, "Young's modulus": {"bar": "missed, with an error in a change of 21% (23% among films), against a bar of 11% and 64% for predicting no change", "least_change_taken_as_resolved": "26%"}, "refractive index": {"bar": "missed, with an error in a change of 4.1% among films, against a bar of 3.5% and 19% for predicting no change", "least_change_taken_as_resolved": "7%"}, "dielectric constant κ": {"bar": "missed, with an error in a change of 37% (45% among films), against a bar of 15% and 90% for predicting no change", "least_change_taken_as_resolved": "57%"}, "mean bond length": {"bar": "missed, with an error in a change of 2.7% among films, against a bar of 2% and 22% for predicting no change", "least_change_taken_as_resolved": "4%"}, "mean coordination number": {"bar": "missed, with an error in a change of 13% (15% among films), against a bar of 10% and 69% for predicting no change", "least_change_taken_as_resolved": "17%"}}}, "atoms_in_the_cell": {"Ga": 4, "In": 8, "O": 61, "Sn": 17, "Zn": 9}, "density_g_per_cm3": 6.44, "youngs_modulus_gpa": 116.505, "mean_coordination": 5.447, "mean_bond_length_angstrom": 2.069, "formation_energy_ev_per_atom": -1.788, "static_dielectric_constant": 15.045, "refractive_index": 2.104, "bulk_modulus_gpa": 114.481, "shear_modulus_gpa": 43.786, "electronic_dielectric_constant": 4.219, "hse06_gap_between_levels_at_gamma_ev": 2.213, "failures": [], "structure_from_the_learned_potential": {"cubic_cell_side_angstrom": 10.714, "positions_angstrom": {"Ga": [[7.724, 5.689, 8.935], [1.717, 9.819, 2.263], [7.905, 4.061, 4.56], [3.603, 7.678, 3.755]], "In": [[9.064, 6.354, 6.109], [9.428, 1.642, 2.444], [6.686, 0.776, 4.892], [5.094, 2.998, 2.213], [6.629, 3.111, 7.612], [1.338, 8.079, 6.271], [0.064, 5.112, 0.447], [10.371, 10.436, 0.101]], "O": [[2.708, 8.872, 4.941], [1.299, 6.467, 1.497], [5.798, 10.492, 6.598], [2.661, 1.747, 9.176], [8.181, 3.144, 3.003], [10.536, 0.953, 9.177], [7.423, 5.847, 4.849], [0.33, 9.094, 7.925], [8.25, 8.252, 2.871], [6.754, 7.672, 0.504], [1.273, 6.74, 9.622], [4.131, 10.104, 9.353], [3.443, 4.625, 8.799], [1.682, 9.636, 0.36], [0.17, 9.04, 2.803], [2.941, 10.5, 6.912], [1.778, 4.462, 6.27], [8.605, 4.326, 7.962], [10.295, 2.205, 6.987], [3.326, 8.871, 2.299], [6.281, 4.789, 2.336], [0.508, 0.924, 1.615], [2.921, 6.93, 7.248], [5.601, 8.018, 8.024], [3.451, 1.887, 1.031], [4.03, 4.62, 0.957], [7.067, 9.898, 9.276], [2.565, 0.465, 3.234], [7.246, 2.706, 5.628], [5.78, 10.374, 0.848], [8.536, 0.256, 3.796], [0.251, 10.26, 5.481], [8.504, 10.569, 6.789], [6.795, 5.09, 10.452], [9.648, 8.571, 10.592], [6.648, 2.511, 0.876], [10.429, 7.524, 4.898], [9.167, 5.618, 1.812], [5.483, 1.916, 9.106], [4.208, 7.346, 10.607], [9.471, 3.261, 0.295], [9.298, 6.05, 9.925], [0.269, 2.721, 3.537], [3.244, 3.497, 3.419], [7.919, 8.39, 5.512], [4.671, 2.387, 6.659], [1.574, 3.717, 1.102], [6.25, 5.241, 7.814], [4.666, 4.987, 5.535], [8.478, 0.385, 0.924], [7.997, 1.942, 8.876], [5.255, 1.423, 3.522], [0.74, 4.031, 9.235], [6.075, 9.602, 3.71], [5.05, 7.656, 5.394], [8.341, 7.405, 7.941], [9.622, 4.523, 5.207], [5.143, 7.032, 2.831], [2.038, 2.069, 5.471], [0.148, 6.475, 7.292], [2.379, 6.334, 3.894]], "Sn": [[3.472, 3.481, 5.496], [5.491, 8.836, 10.083], [1.915, 2.205, 2.463], [6.907, 1.008, 10.309], [10.351, 0.195, 7.313], [1.764, 5.44, 8.093], [2.967, 3.395, 10.287], [5.453, 6.128, 0.975], [0.367, 3.232, 5.483], [4.837, 6.339, 6.977], [9.503, 9.272, 4.308], [9.749, 2.916, 8.946], [10.223, 7.562, 8.986], [4.136, 0.943, 7.976], [7.867, 4.15, 1.229], [7.225, 9.166, 7.369], [6.644, 7.603, 4.06]], "Zn": [[4.282, 9.266, 6.224], [2.906, 0.31, 10.525], [0.656, 7.076, 3.204], [2.328, 7.697, 0.287], [2.637, 5.188, 2.348], [4.594, 10.457, 2.644], [2.166, 0.158, 5.141], [7.314, 9.87, 2.083], [8.647, 7.35, 1.061]]}}, "structure_relaxed_by_dft": {"cubic_cell_side_angstrom": 10.722, "positions_angstrom": {"Ga": [[7.735, 5.708, 8.942], [1.713, 9.818, 2.263], [7.897, 4.07, 4.559], [3.602, 7.662, 3.751]], "In": [[9.083, 6.335, 6.127], [9.429, 1.631, 2.46], [6.692, 0.782, 4.904], [5.101, 2.999, 2.219], [6.61, 3.128, 7.616], [1.344, 8.089, 6.282], [0.066, 5.109, 0.452], [10.375, 10.453, 0.101]], "O": [[2.706, 8.864, 4.935], [1.29, 6.476, 1.495], [5.804, 10.501, 6.613], [2.658, 1.746, 9.163], [8.181, 3.138, 3.004], [10.533, 0.965, 9.184], [7.423, 5.858, 4.871], [0.332, 9.102, 7.929], [8.252, 8.262, 2.878], [6.765, 7.679, 0.506], [1.284, 6.746, 9.626], [4.135, 10.106, 9.36], [3.448, 4.628, 8.799], [1.674, 9.646, 0.353], [0.156, 9.049, 2.811], [2.94, 10.495, 6.906], [1.778, 4.458, 6.282], [8.63, 4.358, 7.948], [10.297, 2.208, 6.979], [3.32, 8.857, 2.289], [6.291, 4.794, 2.346], [0.505, 0.93, 1.617], [2.92, 6.928, 7.25], [5.619, 8.014, 8.043], [3.462, 1.882, 1.021], [4.041, 4.626, 0.943], [7.07, 9.913, 9.288], [2.575, 0.466, 3.224], [7.245, 2.713, 5.641], [5.777, 10.38, 0.853], [8.545, 0.259, 3.822], [0.251, 10.27, 5.483], [8.524, 10.57, 6.828], [6.809, 5.104, 10.465], [9.657, 8.586, 10.596], [6.648, 2.522, 0.872], [10.433, 7.525, 4.913], [9.176, 5.62, 1.824], [5.471, 1.918, 9.122], [4.215, 7.349, 10.621], [9.478, 3.273, 0.282], [9.319, 6.059, 9.943], [0.27, 2.727, 3.533], [3.247, 3.493, 3.417], [7.922, 8.409, 5.527], [4.664, 2.383, 6.662], [1.587, 3.718, 1.087], [6.246, 5.245, 7.83], [4.667, 4.984, 5.555], [8.481, 0.388, 0.929], [7.986, 1.973, 8.882], [5.274, 1.428, 3.525], [0.742, 4.032, 9.228], [6.07, 9.611, 3.727], [5.056, 7.647, 5.402], [8.352, 7.408, 7.956], [9.632, 4.523, 5.196], [5.158, 7.039, 2.831], [2.033, 2.067, 5.468], [0.152, 6.483, 7.302], [2.372, 6.315, 3.892]], "Sn": [[3.471, 3.478, 5.492], [5.497, 8.841, 10.096], [1.913, 2.207, 2.454], [6.907, 1.015, 10.316], [10.375, 0.202, 7.319], [1.763, 5.442, 8.1], [2.989, 3.386, 10.283], [5.465, 6.134, 0.982], [0.369, 3.235, 5.481], [4.836, 6.345, 6.991], [9.506, 9.273, 4.32], [9.749, 2.929, 8.938], [10.239, 7.569, 8.997], [4.14, 0.927, 7.975], [7.88, 4.152, 1.233], [7.233, 9.171, 7.386], [6.653, 7.614, 4.07]], "Zn": [[4.294, 9.285, 6.178], [2.911, 0.307, 10.535], [0.642, 7.071, 3.21], [2.334, 7.71, 0.287], [2.639, 5.193, 2.331], [4.593, 10.461, 2.648], [2.17, 0.153, 5.131], [7.311, 9.88, 2.085], [8.663, 7.362, 1.064]]}}, "run_times": ["r²SCAN response to a field in our DFT code, 4 runs (99 to 102 atoms): 28 to 30 s each on one H100."]}